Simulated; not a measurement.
{"material": "amorphous Al₅₈Si₄₂ oxynitride with 50% N", "family": "silicate glasses and oxynitrides", "design": {"base": "Al", "second": "Si", "second_percent": 42, "third": null, "third_percent": 0, "fourth": null, "fourth_percent": 0, "nitrogen": 50}, "nominal_atomic_percent": {"Al": 24.49, "N": 28.89, "O": 28.89, "Si": 17.74}, "method": "One cell of this glass, which learned potentials quenched from the melt and DFT then relaxed. One cell's values scatter about the glass's. Springs kept the hot anions from pairing. So fast a quench leaves more disorder than a real glass has, and the composition may really crystallise or unmix. VASP then calculated the cells in r²SCAN+rVV10 at one k-point, without spin. A learned potential proposes how the ions follow a strain or a field, and directions in which it slides are pinned. That can leave one cell's modulus a fifth too high. The moduli are Voigt's averages, an upper bound. Neighbours are counted within 1.32 times the cation's usual distance to its three nearest anions, and their means are over the cations. The mean bond length averages each kind of bond's median. The formation energy is from the elements' crystals and molecules, with no correction. The electrons' responses are plain r²SCAN's. The spectrum is of independent electrons on a finer mesh, with the empty bands raised by HSE06's shift. Tauc's line is fitted where α is 30,000 to 200,000 per cm, and no gap is given where it ends well below the cells' lowest transitions. The index is at 633 nm, from ε∞ in a finite field, with that spectrum's dispersion.", "check_against_measurements": {"summary": "Against measurements on dense films and bulk glasses of oxides and oxynitrides, this method's mean error, and its root-mean-square error in a change, were: density 1% low and 5% (45 cases); Young's modulus 18% low and 21% (29 cases); index 1% high and 3% (34 cases); dielectric constant κ 3% low and 37% (76 cases); Tauc gap 13% low and 23% (31 cases, and 1 with no value). Over amorphous materials of all sorts, they were 1% high and 2% for 50 bond lengths, and 1% high and 13% for 53 coordination numbers. No formation energy or thermal conductivity was compared.", "properties": {"density": {"bar": "met", "least_change_taken_as_resolved": "12%"}, "Young's modulus": {"bar": "missed, with an error in a change of 21% (23% among films), against a bar of 11% and 64% for predicting no change", "least_change_taken_as_resolved": "26%"}, "refractive index": {"bar": "missed, with an error in a change of 4.1% among films, against a bar of 3.5% and 19% for predicting no change", "least_change_taken_as_resolved": "7%"}, "dielectric constant κ": {"bar": "missed, with an error in a change of 37% (45% among films), against a bar of 15% and 90% for predicting no change", "least_change_taken_as_resolved": "57%"}, "Tauc gap": {"bar": "missed, with an error in a change of 23%, against a bar of 9% and 39% for predicting no change", "least_change_taken_as_resolved": "26%"}, "mean bond length": {"bar": "missed, with an error in a change of 2.7% among films, against a bar of 2% and 22% for predicting no change", "least_change_taken_as_resolved": "4%"}, "mean coordination number": {"bar": "missed, with an error in a change of 13% (15% among films), against a bar of 10% and 69% for predicting no change", "least_change_taken_as_resolved": "17%"}}}, "atoms_in_the_cell": {"Al": 25, "N": 29, "O": 30, "Si": 18}, "density_g_per_cm3": 3.058, "youngs_modulus_gpa": 197.931, "mean_coordination": 4.186, "mean_bond_length_angstrom": 1.798, "formation_energy_ev_per_atom": -2.128, "bulk_modulus_gpa": 139.982, "shear_modulus_gpa": 78.275, "failures": [], "structure_from_the_learned_potential": {"cubic_cell_side_angstrom": 10.398, "positions_angstrom": {"Al": [[5.857, 9.441, 5.654], [8.284, 1.683, 9.339], [3.177, 2.721, 4.669], [5.138, 0.457, 2.076], [10.112, 3.969, 2.694], [9.775, 0.109, 7.161], [9.883, 9.007, 9.345], [7.478, 2.445, 2.004], [3.868, 7.263, 5.265], [6.0, 7.812, 0.843], [1.046, 7.684, 6.243], [2.349, 9.841, 8.468], [5.912, 2.845, 4.474], [2.052, 0.326, 2.83], [6.994, 9.143, 8.202], [2.177, 5.197, 0.794], [9.868, 0.679, 1.815], [7.008, 6.1, 8.779], [8.239, 2.821, 6.836], [5.866, 3.42, 9.406], [2.296, 5.316, 6.378], [9.464, 4.104, 0.084], [2.239, 2.428, 7.815], [9.177, 6.805, 3.83], [0.078, 8.491, 1.667]], "N": [[4.747, 2.034, 8.821], [8.542, 1.221, 2.875], [0.808, 4.002, 1.078], [9.728, 7.905, 5.297], [3.117, 0.646, 7.166], [4.098, 9.054, 5.437], [2.206, 6.188, 2.411], [9.42, 0.283, 5.371], [2.708, 1.015, 4.365], [6.279, 9.548, 1.377], [9.276, 9.659, 0.63], [1.963, 4.183, 4.934], [2.587, 5.892, 9.478], [8.332, 6.225, 7.438], [6.125, 3.643, 0.971], [8.885, 8.936, 7.757], [6.546, 6.316, 1.893], [5.426, 5.106, 8.822], [3.473, 10.034, 9.91], [0.785, 6.098, 7.266], [2.11, 6.793, 5.08], [4.126, 1.834, 1.198], [4.717, 6.489, 3.814], [0.461, 9.704, 3.071], [4.188, 7.571, 1.057], [8.519, 4.067, 1.855], [9.516, 4.022, 6.235], [9.693, 2.158, 0.039], [2.154, 2.151, 9.602]], "O": [[6.549, 4.407, 4.011], [9.469, 7.262, 2.23], [3.87, 4.768, 1.381], [8.996, 1.514, 7.718], [5.881, 0.088, 7.156], [4.743, 2.331, 5.876], [7.331, 1.465, 0.55], [2.016, 8.149, 7.878], [6.61, 7.773, 9.422], [0.598, 10.201, 8.496], [7.442, 10.382, 9.319], [1.348, 9.453, 5.702], [6.811, 8.216, 6.561], [0.039, 2.78, 3.934], [10.387, 5.427, 3.768], [2.974, 4.073, 7.573], [0.155, 7.391, 9.63], [6.874, 10.129, 4.483], [1.628, 8.676, 0.855], [10.021, 4.454, 8.872], [7.344, 3.024, 8.466], [6.026, 1.773, 3.012], [1.104, 2.28, 6.501], [3.809, 6.235, 6.908], [1.186, 1.302, 1.603], [3.532, 9.883, 2.23], [7.539, 6.727, 4.405], [4.281, 3.376, 3.465], [7.42, 2.16, 5.348], [7.91, 5.282, 10.125]], "Si": [[0.429, 3.287, 5.408], [4.747, 1.289, 7.3], [9.709, 5.188, 7.475], [2.901, 10.262, 5.579], [4.64, 3.329, 1.807], [6.346, 5.981, 3.6], [0.936, 2.392, 0.342], [1.634, 5.694, 3.899], [7.581, 10.206, 0.588], [1.381, 6.826, 8.746], [3.856, 5.358, 8.37], [7.22, 4.962, 1.195], [3.656, 1.38, 10.036], [8.451, 7.715, 6.599], [3.909, 6.408, 2.274], [10.348, 9.506, 4.657], [8.089, 0.824, 4.436], [3.213, 8.955, 0.846]]}}, "structure_relaxed_by_dft": {"cubic_cell_side_angstrom": 10.391, "positions_angstrom": {"Al": [[5.857, 9.432, 5.652], [8.284, 1.683, 9.325], [3.165, 2.719, 4.68], [5.136, 0.448, 2.083], [10.108, 3.97, 2.695], [9.771, 0.104, 7.15], [9.861, 8.997, 9.334], [7.465, 2.44, 2.003], [3.87, 7.257, 5.276], [5.993, 7.807, 0.841], [1.044, 7.682, 6.245], [2.34, 9.827, 8.465], [5.9, 2.84, 4.47], [2.056, 0.325, 2.821], [6.984, 9.135, 8.191], [2.171, 5.209, 0.801], [9.866, 0.685, 1.801], [7.002, 6.095, 8.771], [8.231, 2.813, 6.827], [5.868, 3.418, 9.403], [2.298, 5.32, 6.37], [9.452, 4.1, 0.088], [2.246, 2.438, 7.814], [9.173, 6.801, 3.821], [0.076, 8.487, 1.655]], "N": [[4.746, 2.036, 8.82], [8.542, 1.221, 2.868], [0.812, 4.002, 1.093], [9.723, 7.903, 5.293], [3.115, 0.642, 7.168], [4.096, 9.052, 5.438], [2.205, 6.199, 2.41], [9.427, 0.296, 5.358], [2.706, 1.011, 4.36], [6.278, 9.542, 1.379], [9.269, 9.653, 0.628], [1.96, 4.19, 4.926], [2.582, 5.891, 9.478], [8.321, 6.211, 7.431], [6.114, 3.634, 0.975], [8.871, 8.927, 7.737], [6.53, 6.31, 1.895], [5.423, 5.1, 8.816], [3.47, 10.025, 9.901], [0.78, 6.092, 7.259], [2.109, 6.796, 5.079], [4.119, 1.824, 1.206], [4.71, 6.483, 3.823], [0.469, 9.695, 3.062], [4.184, 7.559, 1.05], [8.513, 4.061, 1.852], [9.511, 4.011, 6.233], [9.696, 2.154, 0.031], [2.159, 2.154, 9.597]], "O": [[6.533, 4.401, 4.0], [9.457, 7.263, 2.219], [3.865, 4.766, 1.39], [8.991, 1.506, 7.705], [5.88, 0.089, 7.152], [4.739, 2.326, 5.877], [7.339, 1.47, 0.542], [2.01, 8.141, 7.871], [6.598, 7.769, 9.413], [0.592, 10.189, 8.49], [7.445, 10.371, 9.306], [1.351, 9.45, 5.698], [6.795, 8.198, 6.557], [0.051, 2.782, 3.927], [10.38, 5.433, 3.766], [2.979, 4.08, 7.567], [0.14, 7.385, 9.617], [6.884, 10.117, 4.49], [1.626, 8.67, 0.849], [10.016, 4.459, 8.877], [7.34, 3.026, 8.45], [6.021, 1.767, 3.012], [1.132, 2.287, 6.491], [3.811, 6.246, 6.908], [1.19, 1.301, 1.596], [3.533, 9.868, 2.228], [7.539, 6.718, 4.403], [4.27, 3.364, 3.473], [7.413, 2.159, 5.341], [7.897, 5.271, 10.117]], "Si": [[0.433, 3.288, 5.405], [4.743, 1.291, 7.302], [9.7, 5.177, 7.472], [2.901, 10.257, 5.575], [4.631, 3.321, 1.813], [6.336, 5.979, 3.602], [0.943, 2.403, 0.342], [1.636, 5.703, 3.896], [7.577, 10.201, 0.588], [1.372, 6.816, 8.741], [3.854, 5.367, 8.371], [7.211, 4.954, 1.2], [3.655, 1.375, 10.036], [8.441, 7.697, 6.588], [3.911, 6.407, 2.277], [10.343, 9.502, 4.647], [8.09, 0.827, 4.431], [3.215, 8.943, 0.84]]}}, "run_times": ["melt and quench on the learned potential PET-MAD-S 1.6, 6 runs (97 to 102 atoms): 4,398 to 5,297 s each on 4 vCPUs (Intel Xeon).", "r²SCAN+rVV10 relaxation in VASP, 6 runs (97 to 102 atoms): 125 to 350 s each on 16 vCPUs (AMD EPYC, Intel Xeon).", "r²SCAN response to a field in VASP, 4 runs (97 to 102 atoms): 560 to 841 s each on 16 vCPUs (AMD EPYC).", "r²SCAN+rVV10 force constants in VASP, 4 runs (97 to 102 atoms): 351 to 556 s each on 16 vCPUs (AMD EPYC, Intel Xeon).", "r²SCAN+rVV10 elastic constants in VASP, 6 runs (97 to 102 atoms): 404 to 989 s each on 16 vCPUs (AMD EPYC, Intel Xeon).", "HSE06 levels in VASP, 4 runs (97 to 102 atoms): 73 to 102 s each on 16 vCPUs (AMD EPYC, Intel Xeon).", "r²SCAN optical spectrum in VASP, 4 runs (97 to 102 atoms): 272 to 465 s each on 16 vCPUs (AMD EPYC, Intel Xeon)."]}